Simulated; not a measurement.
{"formula": "DyNiGe3", "space_group": "Cmmm", "property": "electric field gradients and quadrupole couplings", "method": {"name": "r²SCAN", "program": "our DFT code", "known_error": "In our tests on 74 crystals, 83 quadrupole couplings of various elements lay typically 10% from the measured ones, and within 25% four times in five, though small ones can be far off."}, "notes": ["The gradients are for atoms at rest. Vzz is the tensor's principal value of largest size. A coupling is the size of eQVzz/h, for the isotope's tabulated quadrupole moment Q (Stone, IAEA, INDC(NDS)-0833, 2021). A site's number counts its element's sites in the structure's order.", "The gradient at Ni is less sure than the known error says. In our repeats of gradients over 0.3 × 10²¹ V/m² that passed our other checks, our DFT code's and VASP's sizes differed by over a quarter at 17 of 48 sites of Ni and 12 of 44 of Ir, against 4% of all others.", "In our tests on five metals of lanthanides with 4f in the core, each relaxed in both codes, our DFT code's and VASP's gradients at atoms other than the lanthanide and Pt differed by up to a quarter, and small ones and their asymmetries by more.", "Any hyperfine field from the 4f moments of Dy is left out.", "The remaining notes are on the crystal's structure and ground state.", "Dy is calculated as trivalent, with its 4f electrons held in the core, so their moment and levels are left out. Its PAW file is pslibrary's, regenerated with an added f projector that was set by agreement with VASP."], "caution": "Some of these results are doubtful; see the notes after them.", "values": {"sites": {"Dy": {"Vzz_1e21_V_per_m2": null}, "Ni": {"Vzz_1e21_V_per_m2": -3.45, "asymmetry": 0.09, "isotope": "61Ni", "quadrupole_coupling_size_MHz": 13.5, "highest_NQR_line_MHz": 6.77}, "Ge1": {"Vzz_1e21_V_per_m2": 10.7, "asymmetry": 0.33, "Vzz_axis": "along a", "isotope": "73Ge", "quadrupole_coupling_size_MHz": 50.7, "highest_NQR_line_MHz": 8.37}, "Ge2": {"Vzz_1e21_V_per_m2": 11.4, "asymmetry": 0.21, "Vzz_axis": "along c", "isotope": "73Ge", "quadrupole_coupling_size_MHz": 54.0, "highest_NQR_line_MHz": 8.97}, "Ge3": {"Vzz_1e21_V_per_m2": 8.49, "asymmetry": 0.15, "Vzz_axis": "along a", "isotope": "73Ge", "quadrupole_coupling_size_MHz": 40.2, "highest_NQR_line_MHz": 6.69}}}, "structure": {"cell": {"a": 4.066, "b": 21.454, "c": 4.067}, "sites": [["Dy", "4i", 0, 0.1684, 0], ["Ni", "4j", 0, 0.3897, 0.5], ["Ge", "4i", 0, 0.4427, 0], ["Ge", "4j", 0, 0.0575, 0.5], ["Ge", "4j", 0, 0.2835, 0.5]], "relaxed_in": "r²SCAN", "starting_structure": "a calculated one from the Materials Project"}, "ground_state": {"method": "r²SCAN", "program": "our DFT code", "energy_above_hull_meV_per_atom": 0, "magnetic_order_without_4f_moments": "none"}, "notes_on_the_results": {"notes": ["In 10²¹ V/m², Vzz comes out as −2.61 (asymmetry 0.97) at Dy. That isn't given as a value, since the 4f electrons are frozen as a round shell, which leaves out their own gradient.", "By Löwdin's projections, Ge1's p orbital along the axis of Vzz holds 0.84 electrons, and the two across it 0.97 each on average; Ge2's p orbital along the axis of Vzz holds 0.83 electrons, and the two across it 0.98 each on average; Ge3's p orbital along the axis of Vzz holds 0.88 electrons, and the two across it 1.08 each on average. These counts move charge from anions to cations, so they compare only between sites with like neighbours, and to about 0.03 electron. In our tests an imbalance of under 0.2 electron followed the gradient poorly.", "At Ni, a coarser mesh of k-points may change the gradient by up to a quarter, or by 0.04 × 10²¹ V/m² where it is small.", "Where the asymmetry is near 1, Vzz's sign and axis say little."]}, "run_times": {"this_property": ["Our DFT code, r²SCAN single point with electric field gradients, 2 runs (10 atoms): 23 s (1,404 k-points) and 38 s (2,340 k-points) on 16 vCPUs (AMD EPYC).", "Our DFT code, r²SCAN single point (10 atoms, 560 k-points): 46 s on 4 vCPUs (AMD EPYC).", "Together these used 19 vCPU-minutes."]}}